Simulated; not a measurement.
{"formula": "KPrF4", "space_group": "Pnma", "property": "surface energy and band edges", "of": {"face": "(1 0 0)", "termination": "half a plane of F, with 2 F at 0.63 Å and F at 0.89 Å beneath it as cut"}, "method": {"name": "r²SCAN on a slab, with HSE06 for the band edges that are marked so", "program": "our DFT code", "known_error": "In our tests on ten faces, ionisation energies were on average 0.4 eV off in HSE06 and 0.8 in r²SCAN, and up to 1.1 and 1.7 too low (MgO), and seven faces' affinities 0.3 and 0.4 eV off on average, and up to 0.9 and 1.2; the surface energy is untested."}, "notes": ["The band edges are the crystal's own, and leave out the face's states in the gap.", "The cut leaves half of one plane on each side, and a face that ends in a whole plane can have very different values.", "The cut breaks 13.6 K–F (2.60 to 2.71 Å) and 6.8 Pr–F (2.43 to 2.44 Å) bonds per nm², for the two new faces together.", "The band edges leave out the 4f levels of Pr, which may really lie in the gap and set the ionisation energy or the affinity.", "The slab is bare and stoichiometric. A learned potential (PET-OMat) chose its cut and starting positions, from which r²SCAN relaxed it, with its middle held. A reconstruction may have been missed.", "The remaining notes are on the crystal's structure and ground state.", "Pr is calculated as trivalent, with its 4f electrons held in the core, so their moment and levels are left out. Its PAW file is pslibrary's, regenerated with an added f projector that was set by agreement with VASP.", "Pr's filled 4f level can really lie above the anions' bands, and narrow the gap greatly.", "The gap in r²SCAN is usually too narrow, unless a real 4f level lies inside it."], "caution": "Some of these results are doubtful; see the notes after them.", "values": {"surface_energy_J_per_m2": 0.61, "ionisation_energy_eV": 8.41, "electron_affinity_eV": 0.31, "ionisation_energy_hse06_eV": 9.48, "electron_affinity_hse06_eV": 0.06, "gap_at_face_eV": 6.6, "filled_surface_states_above_valence_top_eV": 0.39, "empty_surface_states_below_conduction_bottom_eV": 1.11, "tensile_surface_stress_averaged_over_directions_N_per_m": 0.9, "outer_atoms_move_out_from_slab_middle_A": {"F": -0.16}}, "structure": {"cell": {"a": 6.257, "b": 3.78, "c": 15.594}, "sites": [["K", "4c", 0.2213, 0.25, 0.203], ["Pr", "4c", 0.2517, 0.25, 0.9386], ["F", "4c", 0.0053, 0.25, 0.0593], ["F", "4c", 0.0886, 0.25, 0.8045], ["F", "4c", 0.1014, 0.25, 0.3646], ["F", "4c", 0.1373, 0.25, 0.5365]], "relaxed_in": "r²SCAN", "starting_structure": "a measured one from the Crystallography Open Database", "slab": {"atoms": 72, "thickness_A": 18.8, "surface_cell": {"a": 3.78, "b": 15.59, "gamma": 90.0}}}, "ground_state": {"method": "r²SCAN", "program": "our DFT code", "energy_above_hull_meV_per_atom": 0, "magnetic_order_without_4f_moments": "none"}, "notes_on_the_results": {"notes": ["The lowest of the face's empty states lies only 1.42 eV under the vacuum level, and so may reach well outside the face.", "The gap is wider than any in our tests, so the band edges may be off by more than in those.", "Another cut of this face gives 0.63 J/m².", "The remaining notes are on the crystal's structure and ground state.", "Learned potentials relaxed some other structures of this formula and put them higher, and DFT didn't calculate them, so one may still be lower."]}, "run_times": {"this_property": ["The learned potential PET-OMat, first guess at the structure, which DFT may not use (24 atoms): 7 s on 4 vCPUs (AMD EPYC).", "The learned potential PET-OMat, screening and relaxations of candidate slabs, 4 runs: from 90 s (at most 128 atoms, 1 face) to 8.4 min (at most 128 atoms, 15 faces) on 16 vCPUs (AMD EPYC), summing to 16 min.", "Our DFT code, r²SCAN relaxation in a fixed cell, 8 runs (cell with vacuum): from 9 s (24 atoms, 15 k-points, 5 steps) to 1.8 min (144 atoms, 5 k-points, 5 steps) on 16 vCPUs (Intel Xeon), summing to 6.1 min.", "Our DFT code, r²SCAN single point, 7 runs: from 29 s (24 atoms, 48 k-points) to 79 s (48 atoms, 4 k-points, cell with vacuum) on 4 vCPUs (Intel Xeon), summing to 5.5 min.", "Our DFT code, r²SCAN single point, 9 runs: from 12 s (48 atoms, 24 k-points) to 91 s (144 atoms, 6 k-points, cell with vacuum) on 16 vCPUs (Intel Xeon), summing to 6.5 min.", "Our DFT code, r²SCAN single point with band energies, 4 runs (cell with vacuum): from 61 s (48 atoms, 24 k-points, bands at 26 k-points) to 4.6 min (144 atoms, 6 k-points, bands at 15 k-points) on 16 vCPUs (Intel Xeon), summing to 9.4 min.", "Our DFT code, r²SCAN single point with band energies, 2 runs (24 atoms, bands at 1 k-point): 17 s (18 k-points) and 21 s (24 k-points) on 4 vCPUs (Intel Xeon).", "Our DFT code, HSE06 single point with band energies (24 atoms, 18 k-points, bands at 2 k-points): 2.0 min on 16 vCPUs (Intel Xeon).", "Our DFT code, HSE06 single point, 3 runs (cell with vacuum): from 2.2 min (24 atoms, 8 k-points) to 21 min (48 atoms, 4 k-points) on 16 vCPUs (Intel Xeon), summing to 32 min.", "Our DFT code, HSE06 single point (96 atoms, 4 k-points, cell with vacuum): 2.4 h on 32 vCPUs (Intel Xeon).", "Together these used 96 vCPU-hours.", "These runs were for 4 cuts of its faces together."]}}